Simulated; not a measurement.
{"formula": "Ti2Mn2Fe2GeSi", "space_group": "P-4m2", "property": "Bader charges", "method": {"name": "r²SCAN, with Bader's analysis of the density", "program": "our DFT code", "known_error": "In our tests on over 100 crystals, our DFT code's and VASP's mean charges of an element differed by 0.01 e in the median, and by about 0.3 e at most, in perchlorates, where our DFT code's match a calculation with all the electrons."}, "notes": ["A Bader charge is not an oxidation state: in a salt it's usually smaller, and in an alloy it also counts how the atoms share the space.", "Our own script averages the atoms' charges, and gives any maximum of the density on a bond between two like atoms of a non-metal or metalloid to those atoms.", "Electrons between the atoms, as in an electride, count as an atom's unless the density has a maximum there.", "The remaining notes are on the crystal's structure and ground state.", "r²SCAN puts the magnetic metals Cr, Fe and Co too low in energy beside many of their compounds, so one that has been made can seem unstable, most of all where that element is among its competing phases.", "r²SCAN can give a metal moments that are too large, or that the real one lacks, and can choose the wrong order."], "caution": "The crystal's structure or ground state is in some doubt; see the notes after the results.", "structure": {"cell": {"a": 4.21, "c": 5.991}, "sites": [["Ti", "1a", 0, 0, 0], ["Ti", "1c", 0.5, 0.5, 0.5], ["Mn", "2g", 0, 0.5, 0.257], ["Fe", "2g", 0, 0.5, 0.7432], ["Ge", "1b", 0.5, 0.5, 0], ["Si", "1d", 0, 0, 0.5]], "relaxed_in": "r²SCAN", "starting_structure": "a calculated one from the Open Quantum Materials Database"}, "values": {"mean_charges_e": {"Ti": 1.11, "Mn": 0.06, "Fe": -0.3, "Ge": -0.91, "Si": -0.84}, "mean_basin_volumes_Å3": {"Ti": 10.2, "Mn": 12.6, "Fe": 13.3, "Ge": 17.6, "Si": 16.5}}, "ground_state": {"method": "r²SCAN", "program": "our DFT code", "energy_above_hull_meV_per_atom": 177, "magnetic_order": "ferrimagnetic", "kind_of_order_is_decided_in_this_method": false}, "notes_on_the_results": {"notes": ["The remaining notes are on the crystal's structure and ground state.", "The magnetic order is undecided, since the lowest states are too close to rank with confidence."]}, "run_times": {"this_property": ["Our DFT code, r²SCAN single point with Bader charges (8 atoms, 810 k-points, spin-polarised): 2.1 min on 4 vCPUs (AMD EPYC)."]}}